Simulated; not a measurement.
{"formula": "Li4SrP2", "space_group": "R-3m", "property": "point defect", "of": {"defect": "La on Sr's site"}, "method": {"name": "DD-RSH-CAM supercell at one k-point, with the atoms held where r²SCAN left them after a search in PBEsol, and corrected for its size", "program": "VASP 6.6.1, with our DFT code for the band gap and the permittivities, and pydefect 0.10.1 for the correction", "known_error": "Seventeen donors' levels were 0.19 eV from measured ones on average, but the six deeper than 0.1 eV were 0.4 off and the worst 1.7."}, "notes": ["Charges from +1 to −1 were calculated, in a supercell of 49 atoms whose images lie 10.2 Å apart. There, at one mean-value k-point, away from Γ, VASP relaxed ten defect structures with PBEsol, and then, with r²SCAN, the best at each charge that the defect held. A relaxation stops, often at its first step in the second functional, once it is predicted to gain under 4 meV more in the first or 8 meV in the second, and that gain is counted. One that runs out of steps may have up to 50 meV left. The size correction (after Kumagai and Oba) uses a static permittivity of 13.2 to 17.6 by axis.", "The remaining notes are on the crystal's structure and ground state.", "The gap in r²SCAN is typically 20 to 30% too narrow, by our tests."], "caution": "Some of these results are doubtful; see the notes after them.", "values": {"stable_charges": null, "transition_levels": null}, "structure": {"cell": {"a": 4.284, "c": 23.526}, "sites": [["Li", "6c", 0, 0, 0.1377], ["Li", "6c", 0, 0, 0.4298], ["Sr", "3a", 0, 0, 0], ["P", "6c", 0, 0, 0.2458]], "relaxed_in": "r²SCAN", "starting_structure": "a calculated one from the Materials Project"}, "ground_state": {"method": "r²SCAN", "program": "our DFT code", "energy_above_hull_meV_per_atom": 0, "magnetic_order": "none"}, "notes_on_the_results": {"notes": ["VASP then ran DD-RSH-CAM on two of the defect's structures and on the perfect cell, with the atoms held. Those are the states that were stable in r²SCAN or might become so, with any other spin that lay lowest in PBEsol but that neither of the two could hold, and the hybrid hasn't tested any other charge. The valence-band top is the perfect cell's highest level, moved by r²SCAN's step from its k-point to the true top, and the gap of 1.9 eV is DD-RSH-CAM's by our DFT code. DD-RSH-CAM's share of exact exchange falls from 100% at short range to 15% at long range, which is the inverse of the crystal's electronic permittivity, and is half way between at 0.4 Å.", "Its levels in DD-RSH-CAM aren't settled, since at a charge of 0 a carrier has a wide orbital, which in so small a cell gains up to 0.3 eV too much by exchange with itself.", "Counting from the valence-band top, the study from r²SCAN's energies, in HSE06's gap of 1.7 eV, has (+1/0) shallow, about 0.029 eV from the conduction-band bottom by a hydrogen-like model.", "These further numbers aren't settled. By DD-RSH-CAM's own states, at +1 and 0, (+1/0) lies 0.26 eV below the conduction-band bottom. The energy of so spread an electron depends on the cell. At its one k-point, the perfect crystal's lowest empty level lies 0.41 eV above the conduction-band bottom, and the electron gains up to 0.29 eV by exchange with itself."]}, "run_times": {"this_property": ["Our DFT code, r²SCAN DFPT permittivity and Born charges with their ground state (7 atoms, 196 k-points, further k-points of its own for the field's response): 11 s on 16 vCPUs (AMD EPYC).", "Our DFT code, RPA@r²SCAN dielectric matrix at one q-point with its ground state (7 atoms, 4 k-points, 1,119 empty bands, 150 eV screening cutoff): 5 s on 16 vCPUs (AMD EPYC).", "Our DFT code, DD-RSH-CAM single point (7 atoms, 196 k-points): 30 s on 16 vCPUs (Intel Xeon).", "Our DFT code, DD-RSH-CAM's screened stand-in single point with band energies (7 atoms, 196 k-points, bands at 1 k-point): 52 s on 16 vCPUs (Intel Xeon).", "Our DFT code, r²SCAN single point (7 atoms, 81 k-points): 5 s on 4 vCPUs (AMD EPYC).", "Our DFT code, HSE06 single point with band energies (7 atoms, 196 k-points, bands at 1 k-point): 28 s on 16 vCPUs (Intel Xeon).", "Our DFT code, r²SCAN single point with band energies (7 atoms, 196 k-points, bands at 4 k-points): 3 s on 4 vCPUs (AMD EPYC).", "Our DFT code, r²SCAN DFPT Γ-point phonons, permittivity and Born charges with their ground state (7 atoms, 196 k-points, further k-points of its own for the field's response): 18 s on 16 vCPUs (AMD EPYC).", "pydefect, finite-size charge corrections, 10 runs: 2 to 4 s each on 4 vCPUs (Intel Xeon), summing to 24 s.", "Its runs, timed or not, include those on the perfect crystal, and the semilocal search for the defect's structures."]}}